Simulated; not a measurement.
{"formula": "Au3InSn2", "space_group": "I4/mmm", "property": "orbital make-up of the electronic states", "method": {"name": "r²SCAN, with Löwdin's projections of the states", "program": "our DFT code", "known_error": "In our tests on 61 crystals, our DFT code and VASP agreed within 0.05 eV on a centre and 1 point on a share nine times in ten, but another choice of orbitals often changes a share by 10 to 60% of itself, and typically moves a centre by 0.1 eV, or by 0.3 for an early metal's d and 0.7 for a metal's p."}, "notes": ["Our DFT code projects the states on free atoms' orbitals, made orthogonal by Löwdin's method, and our own script averages over energy, so counts and shares are approximate.", "A shell's centre is the mean energy of the middle 80% of its filled states, over all its element's atoms, and its marks are the means around their 10% and 90% points. Its count includes its share of the bonds, so a formally empty shell has one too.", "Energies are from the Fermi level, and states are counted down to −12 eV, or −17 for In 5s, In 5p, Sn 5s and Sn 5p. A shell may have gaps between its marks, so its centre is a mean and needn't be a level. Weight in a distant band can pull a mark far out, and the centre too.", "Densities of states are of both spins, and are converged to about 5%, except beside narrow peaks and in dips. Those at the Fermi level are averaged over about 0.1 eV, so beside a steep edge they take in its tail.", "The rest of the states lies in shells that aren't named, such as most elements' outer s, or in no orbital, as between the atoms. Most metals' empty p shells aren't projected on, so their neighbours' counts and shares take in part of that weight.", "These states are calculated without spin–orbit coupling, which would split Au 5d, In 5p and Sn 5p."], "values": {"filled_shells": {"Au 5d": {"electrons_per_atom": 9.6, "centre_eV": -4.85, "lower_mark_eV": -5.8, "upper_mark_eV": -3.8}, "In 5s": {"electrons_per_atom": 1.5, "centre_eV": -5.11, "lower_mark_eV": -7.8, "upper_mark_eV": -0.9}, "In 5p": {"electrons_per_atom": 1.8, "centre_eV": -3.76, "lower_mark_eV": -7.7, "upper_mark_eV": -0.5}, "Sn 5s": {"electrons_per_atom": 1.7, "centre_eV": -7.01, "lower_mark_eV": -9.5, "upper_mark_eV": -1.7}, "Sn 5p": {"electrons_per_atom": 2.5, "centre_eV": -3.49, "lower_mark_eV": -6.7, "upper_mark_eV": -0.4}}, "states_at_the_fermi_level_per_eV_per_atom": 0.42, "mean_states_per_eV_per_atom_in_ranges_from_the_fermi_level": {"−1.5 to 0 eV": 0.36, "−0.3 to 0 eV": 0.41, "0 to 0.3 eV": 0.45, "0 to 1.5 eV": 0.42}, "shares_at_the_fermi_level_percent": {"Sn 5p": 49, "In 5p": 18, "Au 5d": 10, "Sn 5s": 6, "In 5s": 6, "the rest": 12}, "states_at_the_fermi_level_per_eV_per_atom_of_its_element": {"Au 5d": 0.083, "In 5s": 0.14, "In 5p": 0.45, "Sn 5s": 0.072, "Sn 5p": 0.61}}, "structure": {"cell": {"a": 4.034, "c": 16.976}, "sites": [["Au", "2a", 0, 0, 0], ["Au", "4e", 0, 0, 0.3325], ["In", "2b", 0, 0, 0.5], ["Sn", "4e", 0, 0, 0.165]], "relaxed_in": "r²SCAN", "starting_structure": "a calculated one from the Alexandria database"}, "ground_state": {"method": "r²SCAN", "program": "our DFT code", "energy_above_hull_meV_per_atom": 57, "magnetic_order": "none"}, "notes_on_the_results": {"notes": ["Within 1.5 eV of the Fermi level the density of states, per eV and atom and averaged over about 0.1 eV, is highest (0.45) at +0.15 eV. Within 1.5 eV of the Fermi level it is lowest (0.31) at the lower end of that range."]}, "run_times": {"this_property": ["Our DFT code, r²SCAN single point with density of states (6 atoms, 9×9×9 k-mesh, 17×17×17 k-mesh for the density of states): 21 s on 16 vCPUs (AMD EPYC)."]}}